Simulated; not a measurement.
{"material": "Im-3m Ra(111) on R-3m Bi₄Se₃(0001)", "family": "joints between two conductors", "design": {"substrate": "Bi4Se3", "film": "Ra", "fit": 1}, "method": "One abrupt interface between two stoichiometric slabs in vacuum, at 0 K, with the film strained to the substrate. Indices are on the axes of each space group's standard setting. Each crystal was relaxed beforehand in r²SCAN+rVV10 in VASP. The learned potential PET-MAD ranked its faces and endings, and with D3 chose the arrangement, and but for magnetic metals and some other magnets set the film's thinning and inner displacements and each slab's far face, which DFT holds as they are. r²SCAN+rVV10 in our DFT code (PAW, 480 eV, dipole correction) relaxed up to 6 Å on each side of the interface, and the same atoms of each slab alone, for up to three pairs of endings. The values are those of the pair with the highest work of separation less the cost of its two cuts, which is the potential's less what the bare slabs gain in DFT.", "check_against_measurements": {"summary": "The works were compared with published values for 30 pairs. The 6 pairs of solid elements, whose values rest on estimated surface energies, were 0.27 J/m² off (root mean square), but the 24 of a metal on a carbide, nitride or boride, mostly measured as liquid drops and then raised by 28% (the median by which the solid metals' calculated surface energies exceed their liquids' measured surface tensions), were 1.3 J/m² too high on average, and their differences hardly beat predicting none (1.15 against 1.26 J/m²). The work functions of 41 faces, nearly all of elements, were 0.31 eV off, and 0.11 eV too low on average. Works between other compounds, and the distance, are unchecked. About a fifth of the library was added after this comparison: most of its magnets, ordered alloys and semimetals, every crystal of over 24 atoms, and those with Pr, Nd or a noble gas.", "properties": {"work of separation": {"bar": "missed, with an error in a change of 1.18 J/m², against a bar of 0.45 and 1.44 for predicting no change", "least_change_taken_as_resolved": "1.45 J/m²"}, "contact potential": {"bar": "missed, with an error in a change of 0.41 eV, against a bar of 0.30 and 0.82 for predicting no change", "least_change_taken_as_resolved": "0.45 eV"}}}, "warnings": ["Nothing tests how far the two crystals would react in time, or whether this interface could be grown. Other faces, endings or oxygen contents can give very different values."], "caution": "Some of these results are doubtful; see the notes after them.", "substrate": {"formula": "Bi4Se3", "space_group": "R-3m", "lattice_lengths_A": [4.275, 4.275, 40.73], "face": "(0001)", "cells_in_the_ending": 1, "outer_planes_before_relaxing": "Se, Bi at 1.5 Å", "on_the_relaxed_bare_face": "each element's outermost atom lies at a depth of 0.0 Å for Se and 1.5 Å for Bi", "bare_work_function_eV": 4.96}, "film": {"formula": "Ra", "space_group": "Im-3m", "lattice_lengths_A": [5.197, 5.197, 5.197], "face": "(111)", "cells_in_the_ending": 1, "outer_planes_before_relaxing": "Ra, Ra at 1.5 Å", "note": "The lattice lengths are the unstrained crystal's, and the bare levels the strained film's.", "bare_work_function_eV": 2.28}, "fit": "1 cell of Ra(111) on 3 of Bi₄Se₃(0001), with [1-10] along [10-10], in 47.5 Å² and 29 atoms; the film is strained by +0.7% and +0.7% in the plane and +0.0% along its normal", "values": {"work_of_separation_J_per_m2": 1.7, "shortest_distance_across_A": 3.06, "contact_potential_eV": -2.68}, "standard_errors": {}, "definitions": {"work_of_separation_J_per_m2": "The energy to part the interface into two relaxed slabs, with the film still strained.", "shortest_distance_across_A": "The shortest distance between an atom of the substrate and one of the film.", "contact_potential_eV": "The film's work function less the substrate's, on the bare faces that join."}, "search": ["the learned potential PET-MAD, with D3's dispersion, relaxed 32 placings of 2 pairs of endings, and has a work of separation of 1.80 J/m² for this one", "Bi₄Se₃ ends, before relaxing and in one cell of its face, in Se, Bi at 1.5 Å"], "other_endings": ["in the same DFT with Bi₄Se₃ ending in Bi, Bi at 1.7 Å, which ranks 0.88 J/m² behind: contact potential −2.14 eV and work of separation 0.81 J/m², with a bare work function of 4.42 eV for Bi₄Se₃ and Ra–Bi nearest across (its joined cell's furthest atom, of Ra, moved 0.85 Å)"], "bonding": "shortest distance across 3.06 Å (Ra–Se, the film's atom first); contacts within 1.17 times their covalent radii and 0.7 Å of both atoms' shortest: Ra–Se 19.0 per nm² at 3.06–3.59 Å, Ra–Bi 2.1 per nm² at 3.45 Å", "structure": {"cell_A": [[0.0, 7.404, 0.0], [-6.412, -3.702, 0.0], [0.0, 0.0, 38.4]], "symbols": "Bi Bi Se Bi Se Bi Se Bi Bi Se Bi Se Bi Se Bi Bi Se Bi Se Bi Se Ra Ra Ra Ra Ra Ra Ra Ra", "substrate_atoms": 21, "positions_from_the_learned_potential_A": [[-2.14, 1.23, 7.62], [-6.41, 3.7, 9.37], [-4.27, 2.47, 11.96], [-2.14, 1.23, 13.47], [-4.37, 0.05, 15.24], [-5.36, 1.84, 17.6], [-5.2, 0.31, 20.02], [-4.27, 4.94, 7.62], [-2.14, 3.7, 9.37], [-6.41, -1.23, 11.96], [-4.27, 4.94, 13.47], [-6.27, -3.6, 15.36], [-1.07, 1.8, 17.68], [-5.82, 4.0, 19.44], [-6.41, 1.23, 7.62], [-4.27, 0.0, 9.37], [-2.14, -1.23, 11.96], [-6.41, 1.23, 13.47], [-2.14, 3.6, 15.22], [-1.96, 6.23, 16.66], [-2.47, 2.77, 19.99], [-0.19, 2.17, 30.78], [-2.33, 5.88, 29.18], [-4.48, 2.19, 27.83], [-0.2, 2.2, 26.2], [-2.33, 5.87, 24.8], [-4.47, 2.23, 22.42], [-0.19, 2.11, 21.97], [-2.36, 6.01, 20.09]], "relaxed_positions_A": [[-2.14, 1.23, 7.62], [-6.41, 3.7, 9.37], [-4.27, 2.47, 11.96], [-2.14, 1.23, 13.47], [-4.37, 0.04, 15.26], [-5.31, 1.86, 17.65], [-5.19, 0.31, 19.95], [-4.27, 4.94, 7.62], [-2.14, 3.7, 9.37], [-6.41, -1.23, 11.96], [-4.27, 4.94, 13.47], [-6.28, -3.61, 15.37], [-1.02, 1.81, 17.75], [-5.79, 3.99, 19.52], [-6.41, 1.23, 7.62], [-4.27, 0.0, 9.37], [-2.14, -1.23, 11.96], [-6.41, 1.23, 13.47], [-2.15, 3.61, 15.24], [-1.93, 6.26, 16.61], [-2.46, 2.74, 19.95], [-0.2, 2.21, 30.84], [-2.34, 5.92, 29.24], [-4.49, 2.23, 27.89], [-0.21, 2.24, 26.25], [-2.34, 5.94, 24.89], [-4.49, 2.27, 22.39], [-0.17, 2.18, 21.97], [-2.32, 6.03, 20.02]], "largest_force_eV_per_A": 0.041}, "notes_on_the_results": {"warnings": ["Bi₄Se₃ has few states at its Fermi level, which its faces, strain or doping can therefore move, and it's calculated without spin–orbit coupling.", "The joined cell has rearranged, moving an atom of Se in Bi₄Se₃ by 3.5 Å, and another search could end elsewhere.", "The crystals have begun to react or mix, and the values include that. These atoms have lost at least half of their shortest bonds to their own crystal, and are bonded to the other: 2 Se of Bi₄Se₃ (from Bi to Ra) and 1 Bi of Bi₄Se₃ (from Se to Ra).", "In the joined cell, through much of the slab of Bi₄Se₃, some distances between neighbours have changed by about 0.9 Å beyond any strain, so it may no longer have the structure that is named.", "In the joined cell, through much of the slab of Ra, some distances between neighbours have changed by about 0.4 Å beyond any strain, so it may no longer have the structure that is named."]}, "run_times": ["structure search with the learned potential PET-MAD and D3 (29 atoms): 78 s on 16 vCPUs (Intel Xeon).", "r²SCAN+rVV10 relaxation of a slab in our DFT code, 3 runs (8 to 29 atoms): 100 to 396 s each on 16 vCPUs (AMD EPYC, Intel Xeon).", "r²SCAN+rVV10 single point of a slab in our DFT code, 3 runs (8 to 29 atoms): 48 to 1,008 s each on 16 vCPUs (AMD EPYC).", "r²SCAN+rVV10 relaxation of a slab in our DFT code, 2 runs (21 atoms): 29 to 33 s each on 16 vCPUs (AMD EPYC, Intel Xeon).", "r²SCAN+rVV10 single point of a slab in our DFT code, 2 runs (21 atoms): 32 to 59 s each on 16 vCPUs (AMD EPYC)."]}